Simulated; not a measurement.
{"material": "Sb(0001) on Li₂SiO₃(100) (lithium metasilicate structure)", "family": "metal films on oxides and halides", "design": {"metal": "Sb(0001)", "substrate": "Li2SiO3(100)"}, "interface": "Sb(0001) on Li₂SiO₃(100) (lithium metasilicate structure)", "metal_structure": "α-arsenic", "model": "A clean film on a clean face, at 0 K. It is strained to a common cell with at least six of its atoms to a layer, and never to a smaller one or a multiple of that, even where the two lattices match, so it usually meets the face at many different sites. The work of adhesion is the work to part them, or twice the metal's surface energy if that is less. The contact angle follows from it by the Young–Dupré equation.", "method": "r²SCAN+rVV10 with PAW, in the DFT code. The learned potential PET-MAD searched for the face's reconstruction and the film's placing, and DFT relaxed the lowest that it found, with the ceramic's lower half held and the film's outer layers rigid. There is no dipole correction. Each material's crystal, the ceramic's surface energy and the metal's were calculated once beforehand, and aren't among this design's timed runs. The crystals are from the DFT code, and a surface energy whose method isn't given above is from the DFT code.", "check_against_measurements": {"summary": "The work of adhesion was compared with published wetting, mostly read at second hand (Harding 1970, Ogino 1973, Li 1992, Gladkikh 2015, and others). Nearly all is of liquid drops, whose works were divided by 0.78, the median ratio of the liquids' measured tensions to the calculated surface energies. On 46 pairs, changes were 0.73 J/m² off, against 0.84 for predicting none, but changes of substrate alone were no better than predicting none, and Fe, Co and Ni on silica came out about 1 J/m² too low. So the least change is supported only for a change of metal. A single contact angle, fitted to all pairs, does better, at 0.60. Pairs that reacted in the laboratory were left out, though some are allowed here, such as Ti on MgO. The angle was not scored, and the height and the barrier are unchecked. Three pairs that were found later, on Y₂O₃ and BaTiO₃, were missed by 0.4 to 0.6 J/m², and leave those figures nearly as they are. Only 16 of the listed crystals were compared, so the rest are unchecked, as are films of Sb, Bi and compounds.", "properties": {"work of adhesion": {"bar": "missed, with an error in a change of 0.73 J/m² where at most 0.45 was allowed, and 73% of signs right where 80% were needed", "least_change_taken_as_resolved": "0.8 J/m²"}}, "failed": {"a work of adhesion's change between two substrates": "an error in a change of 0.68 J/m², against a bar of 0.45 and 0.60 for predicting no change"}}, "work_of_adhesion_J_per_m2": 0.25, "work_to_part_J_per_m2": 0.25, "work_to_part_before_sides_relax_J_per_m2": 0.26, "work_to_part_by_PET_MAD_J_per_m2": 0.12, "given_back_as_sides_relax_J_per_m2": {"film": 0.0, "ceramic": 0.0}, "contact_angle_degrees": 99, "metal_surface_energy_J_per_m2": 0.3, "ceramic_surface_energy_mean_of_both_faces_J_per_m2": 0.81, "first_layer_above_highest_ceramic_atom_angstrom": 2.94, "first_layer_to_nearest_ceramic_atom": {"Sb–Li": {"least_angstrom": 3.01, "mean_angstrom": 3.18, "film_atoms": 8, "film_atoms_near_the_least": 7, "near_means_within_angstrom": 0.35}, "Sb–O": {"least_angstrom": 3.52, "mean_angstrom": 3.66, "film_atoms": 8, "film_atoms_near_the_least": 8, "near_means_within_angstrom": 0.35}, "Sb–Si": {"least_angstrom": 4.53, "mean_angstrom": 4.78, "film_atoms": 8, "film_atoms_near_the_least": 6, "near_means_within_angstrom": 0.35}}, "in_the_top_angstrom_of_a_cell_of_the_bare_face": "2 Li and 2 O", "area_angstrom2": 124.2, "film_principal_strains": [0.023, -0.0647], "angle_as_laid_between_film_shortest_in_plane_bond_and_face_shortest_repeat_degrees": 9.3, "k_mesh": [3, 2, 1], "electron_barrier_with_HSE06_edges_eV": 4.25, "ceramic_HSE06_gap_on_its_mesh_eV": 7.24, "barrier_range_over_the_middle_atoms_eV": 0.09, "barrier_definition": "The bulk's HSE06 conduction edge, lined up on the electrostatic potential at the slab's middle atoms, less the slab's r²SCAN+rVV10 Fermi level. The range is the span of those atoms' line-ups. That span is between single sites of a thin, relaxed slab, and isn't the mean's error. In 173 test designs the innermost atoms alone moved the mean by at most about 0.25 eV.", "crystals": ["Li₂SiO₃ is indexed in Cmc21, with a = 9.319 Å, b = 5.339 Å, c = 4.650 Å, as DFT relaxed it. It started from the Crystallography Open Database's entry 1572506, which PET-MAD relaxed first.", "Sb is indexed in R-3m, with a = 4.328 Å, c = 11.344 Å, as DFT relaxed it. It started from the Crystallography Open Database's entry 9009655, which PET-MAD relaxed first."], "structure_relaxed_by_PET_MAD": {"cell_angstrom": [[-5.339, -9.301, 0.0], [10.679, -4.65, 0.0], [0.0, 0.0, 31.257]], "elements": ["Li", "Li", "Li", "Li", "Li", "Li", "Li", "Li", "Li", "Li", "O", "O", "O", "O", "O", "O", "O", "O", "O", "O", "Si", "Si", "Si", "Si", "Si", "Si", "Si", "Si", "Si", "Si", "O", "O", "O", "O", "O", "O", "O", "O", "O", "O", "O", "O", "O", "O", "O", "O", "O", "O", "O", "O", "Li", "Li", "Li", "Li", "Li", "Li", "Li", "Li", "Li", "Li", "Li", "Li", "Li", "Li", "Li", "Li", "Li", "Li", "Li", "Li", "O", "O", "O", "O", "O", "O", "O", "O", "O", "O", "Si", "Si", "Si", "Si", "Si", "Si", "Si", "Si", "Si", "Si", "O", "O", "O", "O", "O", "O", "O", "O", "O", "O", "O", "O", "O", "O", "O", "O", "O", "O", "O", "O", "Li", "Li", "Li", "Li", "Li", "Li", "Li", "Li", "Li", "Li", "Sb", "Sb", "Sb", "Sb", "Sb", "Sb", "Sb", "Sb", "Sb", "Sb", "Sb", "Sb", "Sb", "Sb", "Sb", "Sb", "Sb", "Sb", "Sb", "Sb", "Sb", "Sb", "Sb", "Sb", "Sb", "Sb", "Sb", "Sb", "Sb", "Sb", "Sb", "Sb", "Sb", "Sb", "Sb", "Sb", "Sb", "Sb", "Sb", "Sb", "Sb", "Sb", "Sb", "Sb", "Sb", "Sb", "Sb", "Sb"], "positions_angstrom": [[0.801, -6.996, 5.5], [6.141, -11.646, 5.5], [0.801, -2.346, 5.5], [6.141, -6.996, 5.5], [0.801, -11.646, 5.5], [4.538, -9.321, 5.5], [-0.801, -9.321, 5.5], [4.538, -4.671, 5.5], [-0.801, -4.671, 5.5], [9.878, -4.671, 5.5], [0.988, -8.863, 5.651], [-4.352, -8.863, 5.651], [0.988, -4.212, 5.651], [6.327, -8.863, 5.651], [6.327, -4.212, 5.651], [4.352, -6.538, 5.651], [-0.987, -6.538, 5.651], [-0.987, -11.188, 5.651], [-0.987, -1.887, 5.651], [4.352, -11.188, 5.651], [3.597, -6.943, 6.988], [-1.743, -6.943, 6.988], [3.597, -2.292, 6.988], [8.936, -6.943, 6.988], [3.597, -11.593, 6.988], [1.743, -9.268, 6.988], [-3.597, -9.268, 6.988], [1.743, -4.618, 6.988], [7.082, -9.268, 6.988], [7.082, -4.618, 6.988], [3.294, -8.6, 6.983], [-2.046, -8.6, 6.983], [3.294, -3.95, 6.983], [-2.046, -3.95, 6.983], [8.633, -3.95, 6.983], [2.046, -6.275, 6.983], [-3.294, -6.275, 6.983], [2.046, -1.625, 6.983], [7.385, -6.275, 6.983], [2.046, -10.925, 6.983], [4.328, -6.565, 8.359], [-1.012, -6.565, 8.359], [4.328, -1.914, 8.359], [-1.012, -1.914, 8.359], [4.328, -11.215, 8.359], [1.012, -8.89, 8.359], [-4.328, -8.89, 8.359], [1.012, -4.24, 8.359], [6.351, -8.89, 8.359], [6.351, -4.24, 8.359], [4.501, -9.295, 8.622], [-0.838, -9.295, 8.622], [4.501, -4.645, 8.622], [-0.838, -4.645, 8.622], [9.841, -4.645, 8.622], [0.838, -6.97, 8.622], [6.178, -11.621, 8.622], [0.838, -2.32, 8.622], [6.178, -6.97, 8.622], [0.838, -11.621, 8.622], [3.502, -6.965, 10.045], [-1.837, -6.964, 10.046], [3.502, -2.314, 10.046], [8.841, -6.968, 10.044], [3.502, -11.617, 10.044], [1.832, -9.292, 10.048], [-3.506, -9.292, 10.044], [1.832, -4.643, 10.045], [7.172, -9.292, 10.044], [7.171, -4.641, 10.047], [3.694, -8.892, 10.317], [-1.643, -8.893, 10.315], [3.694, -4.243, 10.32], [-1.645, -4.246, 10.314], [9.033, -4.242, 10.311], [1.638, -6.568, 10.317], [-3.703, -6.568, 10.319], [1.638, -1.914, 10.319], [6.977, -6.57, 10.324], [1.639, -11.219, 10.324], [0.924, -6.943, 11.696], [6.256, -11.593, 11.696], [0.919, -2.291, 11.695], [6.258, -6.942, 11.702], [0.922, -11.592, 11.702], [4.406, -9.268, 11.696], [-0.926, -9.266, 11.693], [4.41, -4.618, 11.698], [-0.927, -4.616, 11.693], [9.745, -4.616, 11.692], [0.626, -8.601, 11.706], [-4.72, -8.6, 11.705], [0.625, -3.949, 11.7], [5.959, -8.6, 11.712], [5.963, -3.95, 11.711], [4.706, -6.276, 11.708], [-0.63, -6.274, 11.707], [-0.632, -10.925, 11.707], [-0.634, -1.624, 11.702], [4.705, -10.926, 11.706], [1.682, -6.534, 13.03], [-3.662, -6.535, 13.03], [1.674, -1.885, 13.032], [7.011, -6.536, 13.041], [1.674, -11.186, 13.042], [3.644, -8.863, 13.03], [-1.686, -8.856, 13.026], [3.655, -4.21, 13.035], [-1.686, -4.202, 13.024], [8.98, -4.209, 13.022], [1.856, -9.316, 13.215], [-3.475, -9.313, 13.179], [1.86, -4.662, 13.19], [7.209, -9.313, 13.172], [7.198, -4.666, 13.196], [3.465, -6.99, 13.204], [-1.874, -6.988, 13.192], [3.459, -2.341, 13.187], [8.809, -6.979, 13.193], [3.467, -11.635, 13.199], [3.609, -15.572, 16.363], [4.252, -11.501, 16.34], [-0.408, -16.711, 16.306], [6.918, -18.475, 16.349], [7.598, -14.384, 16.367], [2.943, -19.632, 16.368], [10.95, -17.311, 16.304], [11.606, -13.246, 16.336], [5.198, -13.768, 17.901], [0.519, -18.996, 17.865], [1.193, -14.935, 17.875], [8.547, -16.69, 17.866], [9.218, -12.615, 17.907], [4.541, -17.845, 17.917], [12.536, -15.525, 17.878], [7.879, -20.759, 17.873], [2.245, -17.124, 20.465], [2.912, -13.055, 20.465], [3.58, -8.986, 20.465], [5.582, -20.03, 20.465], [6.249, -15.961, 20.465], [6.917, -11.892, 20.465], [9.586, -18.868, 20.465], [10.254, -14.799, 20.465], [3.802, -15.38, 21.976], [4.47, -11.311, 21.976], [-0.202, -16.543, 21.976], [7.139, -18.287, 21.976], [7.807, -14.218, 21.976], [3.135, -19.449, 21.976], [11.144, -17.124, 21.976], [11.811, -13.055, 21.976], [5.36, -13.636, 24.247], [0.688, -18.868, 24.247], [1.355, -14.799, 24.247], [8.697, -16.543, 24.247], [9.364, -12.474, 24.247], [4.692, -17.705, 24.247], [12.701, -15.38, 24.247], [8.029, -20.612, 24.247], [2.245, -17.124, 25.757], [2.912, -13.055, 25.757], [3.58, -8.986, 25.757], [5.582, -20.03, 25.757], [6.249, -15.961, 25.757], [6.917, -11.892, 25.757], [9.586, -18.868, 25.757], [10.254, -14.799, 25.757]]}, "structure_relaxed_by_DFT": {"cell_angstrom": [[-5.339, -9.301, 0.0], [10.679, -4.65, 0.0], [0.0, 0.0, 31.257]], "elements": ["Li", "Li", "Li", "Li", "Li", "Li", "Li", "Li", "Li", "Li", "O", "O", "O", "O", "O", "O", "O", "O", "O", "O", "Si", "Si", "Si", "Si", "Si", "Si", "Si", "Si", "Si", "Si", "O", "O", "O", "O", "O", "O", "O", "O", "O", "O", "O", "O", "O", "O", "O", "O", "O", "O", "O", "O", "Li", "Li", "Li", "Li", "Li", "Li", "Li", "Li", "Li", "Li", "Li", "Li", "Li", "Li", "Li", "Li", "Li", "Li", "Li", "Li", "O", "O", "O", "O", "O", "O", "O", "O", "O", "O", "Si", "Si", "Si", "Si", "Si", "Si", "Si", "Si", "Si", "Si", "O", "O", "O", "O", "O", "O", "O", "O", "O", "O", "O", "O", "O", "O", "O", "O", "O", "O", "O", "O", "Li", "Li", "Li", "Li", "Li", "Li", "Li", "Li", "Li", "Li", "Sb", "Sb", "Sb", "Sb", "Sb", "Sb", "Sb", "Sb", "Sb", "Sb", "Sb", "Sb", "Sb", "Sb", "Sb", "Sb", "Sb", "Sb", "Sb", "Sb", "Sb", "Sb", "Sb", "Sb", "Sb", "Sb", "Sb", "Sb", "Sb", "Sb", "Sb", "Sb", "Sb", "Sb", "Sb", "Sb", "Sb", "Sb", "Sb", "Sb", "Sb", "Sb", "Sb", "Sb", "Sb", "Sb", "Sb", "Sb"], "positions_angstrom": [[0.801, -6.996, 5.5], [6.141, -11.646, 5.5], [0.801, -2.346, 5.5], [6.141, -6.996, 5.5], [0.801, -11.646, 5.5], [4.538, -9.321, 5.5], [-0.801, -9.321, 5.5], [4.538, -4.671, 5.5], [-0.801, -4.671, 5.5], [9.878, -4.671, 5.5], [0.988, -8.863, 5.651], [-4.352, -8.863, 5.651], [0.988, -4.212, 5.651], [6.327, -8.863, 5.651], [6.327, -4.212, 5.651], [4.352, -6.538, 5.651], [-0.987, -6.538, 5.651], [-0.987, -11.188, 5.651], [-0.987, -1.887, 5.651], [4.352, -11.188, 5.651], [3.597, -6.943, 6.988], [-1.743, -6.943, 6.988], [3.597, -2.292, 6.988], [8.936, -6.943, 6.988], [3.597, -11.593, 6.988], [1.743, -9.268, 6.988], [-3.597, -9.268, 6.988], [1.743, -4.618, 6.988], [7.082, -9.268, 6.988], [7.082, -4.618, 6.988], [3.294, -8.6, 6.983], [-2.046, -8.6, 6.983], [3.294, -3.95, 6.983], [-2.046, -3.95, 6.983], [8.633, -3.95, 6.983], [2.046, -6.275, 6.983], [-3.294, -6.275, 6.983], [2.046, -1.625, 6.983], [7.385, -6.275, 6.983], [2.046, -10.925, 6.983], [4.328, -6.565, 8.359], [-1.012, -6.565, 8.359], [4.328, -1.914, 8.359], [-1.012, -1.914, 8.359], [4.328, -11.215, 8.359], [1.012, -8.89, 8.359], [-4.328, -8.89, 8.359], [1.012, -4.24, 8.359], [6.351, -8.89, 8.359], [6.351, -4.24, 8.359], [4.501, -9.295, 8.622], [-0.838, -9.295, 8.622], [4.501, -4.645, 8.622], [-0.838, -4.645, 8.622], [9.841, -4.645, 8.622], [0.838, -6.97, 8.622], [6.178, -11.621, 8.622], [0.838, -2.32, 8.622], [6.178, -6.97, 8.622], [0.838, -11.621, 8.622], [3.501, -6.967, 10.038], [-1.836, -6.967, 10.038], [3.503, -2.316, 10.038], [8.841, -6.971, 10.037], [3.501, -11.62, 10.036], [1.834, -9.292, 10.039], [-3.504, -9.293, 10.036], [1.834, -4.644, 10.037], [7.173, -9.294, 10.037], [7.172, -4.645, 10.039], [3.696, -8.891, 10.309], [-1.641, -8.895, 10.308], [3.695, -4.242, 10.311], [-1.643, -4.248, 10.301], [9.034, -4.244, 10.304], [1.638, -6.567, 10.306], [-3.7, -6.57, 10.308], [1.64, -1.916, 10.302], [6.979, -6.572, 10.314], [1.64, -11.217, 10.309], [0.922, -6.945, 11.684], [6.254, -11.599, 11.681], [0.92, -2.296, 11.676], [6.256, -6.948, 11.688], [0.921, -11.597, 11.684], [4.411, -9.274, 11.685], [-0.92, -9.27, 11.683], [4.417, -4.622, 11.685], [-0.924, -4.62, 11.678], [9.751, -4.623, 11.68], [0.63, -8.604, 11.692], [-4.717, -8.606, 11.692], [0.627, -3.954, 11.685], [5.962, -8.606, 11.7], [5.968, -3.955, 11.69], [4.706, -6.281, 11.694], [-0.629, -6.278, 11.698], [-0.629, -10.929, 11.698], [-0.631, -1.63, 11.688], [4.705, -10.932, 11.687], [1.688, -6.534, 13.013], [-3.667, -6.539, 13.016], [1.685, -1.889, 13.007], [7.01, -6.536, 13.025], [1.681, -11.189, 13.018], [3.649, -8.87, 13.019], [-1.679, -8.854, 13.015], [3.664, -4.212, 13.023], [-1.69, -4.199, 13.005], [8.985, -4.215, 13.01], [1.86, -9.321, 13.179], [-3.472, -9.317, 13.155], [1.867, -4.663, 13.156], [7.203, -9.319, 13.161], [7.198, -4.666, 13.176], [3.47, -6.996, 13.175], [-1.873, -6.99, 13.174], [3.47, -2.345, 13.172], [8.809, -6.984, 13.166], [3.472, -11.643, 13.164], [3.654, -15.54, 16.148], [4.296, -11.463, 16.111], [-0.37, -16.674, 16.046], [6.926, -18.429, 16.143], [7.618, -14.342, 16.166], [2.997, -19.597, 16.156], [10.982, -17.264, 16.054], [11.62, -13.215, 16.1], [5.217, -13.722, 17.688], [0.55, -18.949, 17.619], [1.214, -14.896, 17.619], [8.585, -16.656, 17.635], [9.252, -12.582, 17.694], [4.564, -17.803, 17.719], [12.567, -15.489, 17.641], [7.909, -20.726, 17.62], [2.255, -17.114, 20.115], [2.922, -13.045, 20.115], [3.59, -8.976, 20.115], [5.592, -20.02, 20.115], [6.26, -15.951, 20.115], [6.927, -11.882, 20.115], [9.597, -18.858, 20.115], [10.264, -14.788, 20.115], [3.812, -15.37, 21.625], [4.48, -11.301, 21.625], [-0.192, -16.532, 21.625], [7.15, -18.276, 21.625], [7.817, -14.207, 21.625], [3.145, -19.439, 21.625], [11.154, -17.114, 21.625], [11.822, -13.045, 21.625], [5.37, -13.626, 23.896], [0.698, -18.858, 23.896], [1.365, -14.789, 23.896], [8.707, -16.532, 23.896], [9.374, -12.463, 23.896], [4.702, -17.695, 23.896], [12.711, -15.37, 23.896], [8.039, -20.602, 23.896], [2.255, -17.114, 25.406], [2.922, -13.045, 25.406], [3.59, -8.976, 25.406], [5.592, -20.02, 25.406], [6.26, -15.951, 25.406], [6.927, -11.882, 25.406], [9.597, -18.858, 25.406], [10.264, -14.788, 25.406]]}, "run_times": ["search of a film's placings with PET-MAD (168 atoms): 141 s on 16 vCPUs (AMD EPYC).", "r²SCAN+rVV10 relaxation of a slab, 5 runs (48 to 168 atoms): 41 to 295 s each on 16 vCPUs (AMD EPYC).", "r²SCAN+rVV10 relaxation of a joined cell (168 atoms): 359 s on 16 vCPUs (AMD EPYC).", "r²SCAN+rVV10 relaxation of a bare slab, 2 runs (120 atoms): 75 to 163 s each on 16 vCPUs (AMD EPYC, Intel Xeon).", "r²SCAN+rVV10 relaxation of a bare film in the DFT code, 2 runs (48 atoms): 124 to 231 s each on 16 vCPUs (Intel Xeon).", "r²SCAN+rVV10 single point of a crystal (12 atoms): 5 s on 16 vCPUs (AMD EPYC).", "HSE06 single point of a crystal (12 atoms): 11 s on 16 vCPUs (AMD EPYC).", "r²SCAN+rVV10 single point of a joined cell (168 atoms): 130 s on 16 vCPUs (Intel Xeon)."]}